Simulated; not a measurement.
{"material": "amorphous SiO₂/largely crystalline HfO₂ with an oxide layer of 75% B and 25% Ga", "family": "dipole layers between amorphous silica and largely crystalline hafnia", "design": {"dopant": "B", "codopant": "Ga", "share": 25}, "added_cations_1e14_per_cm2": {"B": 5.44, "Ga": 1.81}, "method": "Learned potentials made this structure. NEP89 quenched the two films, and PET-MAD relaxed them, and then, with every mass set to 25 u, melted the middle of the stack at 5000 K, held it at 3200 K for 4.5 ps, cooled it to 1400 K in 9 ps and then to 100 K, and relaxed it. r²SCAN at 500 eV (PAW, Γ point, dipole correction) then relaxed it for up to 12 steps, towards 0.12 eV/Å. Atoms tagged 0 stayed where the potentials put them, and those tagged 2 moved as one body. The undoped stacks' and crystalline oxides' values were calculated beforehand in the DFT code, with the same PAW files. A threshold shift is the vacuum step of a blank, which is the same stack with a layer of HfO₂, less this stack's.", "check_against_measurements": "This method missed its check: for six elements, differences between mean shifts were 0.32 V off, where 0.25 was allowed and predicting no change gives 0.44. That supports a large change's direction, and not its size. The other quantities are unchecked. No measured shift was compared for B. No measured shift was compared for Ga.", "limits": "There is no silicon channel, gate metal or fixed charge, and the layer was put at the interface by hand. The potentials have no explicit long-range electrostatics. PET-MAD's energies favour large dipoles more than r²SCAN's do, so it probably exaggerates differences between layers. The slab's free faces can set its gap. The melt's height is fixed by an assumed volume for each oxide, which the added thickness mostly repeats.", "note": "This is one small glass. Its step scatters from glass to glass by 0.6 to 1.2 V, depending on the layer, so only the mean of many is a prediction. A state's shares are as the DFT code divides it among the atoms, and another division would give other shares.", "zero_of_the_shifts": "The blank only adds HfO₂ to HfO₂, which should shift nothing, yet its vacuum step lies 0.26 ± 0.05 V from that of the stack with no layer, for an unknown cause. So the zero of these shifts is unsure by about that much, and those from the blank were mostly more negative than the measured ones.", "threshold_shift_of_all_cells_V": {"mean": 0.026, "standard_error": 0.08, "cells": 128, "mean_from_the_stack_with_no_layer": 0.29}, "r2SCAN": {"vacuum_step_hafnia_less_silica_eV": -1.942, "slab_gap_eV": 4.096, "highest_filled_state_shares": {"Si": 0.01, "O": 0.95, "Hf": 0.02, "B": 0.0, "Ga": 0.01}, "lowest_empty_state_shares": {"Si": 0.0, "O": 0.41, "Hf": 0.58, "B": 0.0, "Ga": 0.0}, "threshold_shift_V": 0.109, "largest_force_left_eV_per_angstrom": 0.067, "dopants": {"B": {"effective_coordination_number": 3.15, "oxygen_bond_angstrom": 1.391, "share_of_its_oxygens_on_Si": 0.31, "share_of_its_oxygens_on_Hf": 0.5}, "Ga": {"effective_coordination_number": 3.52, "oxygen_bond_angstrom": 1.835, "share_of_its_oxygens_on_Si": 0.57, "share_of_its_oxygens_on_Hf": 0.57}}, "Si_O_Si_bridges": 42, "oxygens_on_one_Si": 12, "O_O_bonds": 0}, "structure_from_the_learned_potentials": {"cell_angstrom": [10.5, 10.5, 29.0], "elements": "Si O O O O Si O Si O O O O O O O O Si O O O O Si Si O Si Si Si Si O O O O O O O O O Si O O O Si Si O O O Si O Si Si Si Si O O Si O O O O O O O Si Si O O Si Si O Si O O Hf O O O Hf O O Hf O Hf Hf Hf O O O Hf Hf Hf O O O O O O O O O O O Hf O Hf Hf O O O Hf Hf O Hf O Hf O O O O O Hf Hf O O O O O Hf O O O O Hf Hf O Hf O O O O O O O Hf Hf O B B O O O O B O B O B Ga O O O O O Ga B", "tags": "11111001100110100000000001110111011111111100100110011011011010110000000121211111112121121212121212212222112111111121222221222111221221112222122211111111111111111111", "positions_angstrom": [[1.425, 9.292, 11.412], [6.613, 3.382, 10.936], [0.636, 4.691, 14.15], [1.884, 7.867, 10.816], [4.085, 10.467, 10.581], [8.188, 0.898, 6.973], [1.486, 5.811, 5.324], [4.925, 0.223, 11.972], [3.699, 3.504, 12.046], [5.612, 6.841, 7.321], [10.018, 4.666, 8.584], [3.968, 1.148, 12.894], [5.548, 7.006, 14.319], [2.063, 1.444, 7.944], [8.692, 9.254, 10.551], [3.98, 1.221, 5.996], [5.26, 0.381, 6.566], [0.76, 6.857, 7.64], [5.217, 0.581, 8.167], [10.128, 4.132, 6.077], [8.543, 2.496, 7.3], [6.962, 6.324, 8.119], [1.515, 7.2, 6.233], [6.756, 0.891, 6.161], [4.861, 9.972, 9.275], [1.545, 6.374, 11.237], [0.168, 2.323, 11.087], [9.453, 0.915, 13.602], [9.312, 0.175, 5.999], [2.106, 2.41, 14.115], [8.07, 5.544, 11.175], [2.668, 5.912, 12.371], [3.102, 7.544, 6.447], [0.023, 9.049, 12.217], [6.173, 1.157, 11.462], [2.37, 9.716, 12.633], [6.235, 9.342, 9.843], [9.41, 5.089, 11.936], [1.406, 10.284, 10.155], [10.498, 1.778, 9.551], [6.316, 5.514, 9.363], [7.068, 2.244, 14.678], [1.259, 4.335, 6.038], [4.125, 8.691, 8.582], [1.675, 5.511, 9.89], [7.865, 5.227, 7.254], [2.407, 1.551, 6.314], [8.05, 7.805, 12.729], [4.045, 4.976, 12.537], [0.943, 5.465, 8.461], [9.067, 4.085, 7.333], [7.718, 9.17, 9.28], [5.431, 9.427, 12.707], [0.387, 9.993, 7.863], [8.91, 9.021, 12.137], [8.687, 2.014, 14.526], [1.448, 0.438, 5.618], [9.794, 1.479, 12.14], [5.366, 5.535, 11.813], [7.754, 7.709, 8.552], [1.712, 2.137, 11.512], [8.077, 10.421, 8.318], [6.592, 4.995, 10.856], [2.825, 2.268, 12.688], [0.643, 8.482, 5.681], [5.111, 9.277, 6.242], [0.287, 9.986, 6.24], [4.492, 8.036, 7.125], [2.027, 2.975, 5.58], [0.948, 0.635, 8.865], [1.867, 4.512, 7.541], [10.097, 3.814, 11.217], [8.446, 9.773, 22.137], [6.546, 3.406, 15.652], [4.565, 9.766, 23.623], [0.478, 10.284, 19.045], [2.26, 9.804, 18.261], [6.934, 8.2, 18.383], [3.62, 6.39, 19.947], [2.088, 5.85, 14.742], [3.638, 6.258, 16.215], [5.093, 8.017, 19.626], [0.611, 1.012, 23.234], [2.023, 9.441, 14.545], [7.33, 1.024, 21.854], [1.574, 4.579, 18.757], [8.52, 9.958, 19.311], [5.862, 1.019, 23.248], [4.94, 4.481, 15.956], [3.203, 6.258, 22.143], [3.508, 9.683, 19.998], [1.756, 9.76, 23.662], [6.315, 6.108, 19.667], [4.565, 6.261, 23.625], [3.954, 8.137, 17.971], [1.757, 6.257, 23.662], [1.841, 0.027, 16.382], [7.01, 6.273, 23.676], [1.76, 2.758, 23.661], [3.425, 1.032, 18.226], [4.615, 4.517, 21.66], [0.613, 8.01, 23.239], [4.611, 1.014, 21.662], [0.612, 4.51, 23.238], [5.09, 7.805, 16.011], [7.022, 10.465, 17.417], [4.568, 2.769, 23.617], [0.872, 2.673, 17.051], [4.879, 1.066, 19.641], [10.314, 4.496, 17.498], [1.31, 5.6, 16.563], [2.676, 6.225, 18.064], [0.255, 0.457, 14.477], [2.713, 2.994, 18.04], [9.858, 1.024, 21.65], [6.118, 2.629, 19.49], [9.862, 8.018, 21.655], [4.615, 8.009, 21.665], [9.815, 9.773, 23.608], [5.862, 4.52, 23.25], [8.448, 6.273, 22.143], [3.579, 2.852, 19.999], [7.333, 8.021, 21.857], [7.011, 2.771, 23.67], [7.008, 9.771, 23.667], [6.226, 5.985, 16.781], [5.231, 4.35, 19.761], [6.105, 9.935, 19.585], [2.084, 1.01, 21.846], [9.816, 6.268, 23.616], [1.298, 7.84, 18.074], [8.446, 2.774, 22.139], [3.201, 9.76, 22.145], [4.213, 4.6, 18.065], [7.632, 6.222, 18.089], [9.728, 8.93, 17.583], [9.86, 4.521, 21.654], [2.089, 8.008, 21.853], [7.333, 4.526, 21.859], [2.085, 4.509, 21.848], [9.726, 6.619, 17.828], [9.818, 2.769, 23.61], [5.864, 8.017, 23.252], [3.201, 2.761, 22.14], [8.914, 4.801, 13.454], [7.218, 9.642, 18.604], [9.808, 4.674, 14.481], [6.738, 9.003, 15.528], [0.052, 6.25, 11.838], [1.359, 7.638, 14.58], [6.529, 2.7, 13.215], [6.441, 2.409, 11.878], [9.393, 4.555, 15.765], [10.43, 7.778, 17.791], [3.775, 9.047, 15.288], [6.803, 10.276, 16.076], [1.281, 1.666, 15.55], [8.46, 10.192, 13.222], [8.546, 4.515, 18.471], [3.575, 3.079, 16.289], [3.986, 4.884, 14.164], [6.531, 0.82, 15.239], [6.541, 8.33, 13.572], [9.745, 9.804, 18.684]]}, "structure_after_r2SCAN": {"cell_angstrom": [10.5, 10.5, 29.0], "elements": "Si O O O O Si O Si O O O O O O O O Si O O O O Si Si O Si Si Si Si O O O O O O O O O Si O O O Si Si O O O Si O Si Si Si Si O O Si O O O O O O O Si Si O O Si Si O Si O O Hf O O O Hf O O Hf O Hf Hf Hf O O O Hf Hf Hf O O O O O O O O O O O Hf O Hf Hf O O O Hf Hf O Hf O Hf O O O O O Hf Hf O O O O O Hf O O O O Hf Hf O Hf O O O O O O O Hf Hf O B B O O O O B O B O B Ga O O O O O Ga B", "tags": "11111001100110100000000001110111011111111100100110011011011010110000000121211111112121121212121212212222112111111121222221222111221221112222122211111111111111111111", "positions_angstrom": [[1.494, 9.363, 11.422], [6.651, 3.406, 10.925], [0.864, 4.893, 14.225], [1.994, 7.943, 10.855], [4.163, 10.514, 10.609], [8.188, 0.898, 6.973], [1.486, 5.811, 5.324], [5.029, 0.257, 11.986], [3.816, 3.579, 12.196], [5.612, 6.841, 7.321], [10.018, 4.666, 8.584], [4.095, 1.192, 12.924], [5.784, 7.149, 14.541], [2.063, 1.444, 7.944], [8.687, 9.285, 10.569], [3.98, 1.221, 5.996], [5.26, 0.381, 6.566], [0.76, 6.857, 7.64], [5.217, 0.581, 8.167], [10.128, 4.132, 6.077], [8.543, 2.496, 7.3], [6.962, 6.324, 8.119], [1.515, 7.2, 6.233], [6.756, 0.891, 6.161], [4.861, 9.972, 9.275], [1.622, 6.443, 11.219], [0.289, 2.372, 11.124], [9.528, 1.025, 13.662], [9.312, 0.175, 5.999], [2.256, 2.392, 14.204], [8.152, 5.539, 11.247], [2.762, 5.989, 12.321], [3.102, 7.544, 6.447], [0.081, 9.125, 12.187], [6.302, 1.178, 11.534], [2.397, 9.879, 12.635], [6.238, 9.338, 9.836], [9.531, 5.135, 11.969], [1.478, 10.311, 10.136], [10.558, 1.797, 9.605], [6.376, 5.541, 9.401], [7.171, 2.496, 14.709], [1.259, 4.335, 6.038], [4.125, 8.691, 8.582], [1.701, 5.577, 9.871], [7.865, 5.227, 7.254], [2.407, 1.551, 6.314], [8.175, 7.882, 12.795], [4.128, 5.087, 12.574], [0.943, 5.465, 8.461], [9.067, 4.085, 7.333], [7.725, 9.17, 9.283], [5.516, 9.432, 12.708], [0.387, 9.993, 7.863], [8.979, 9.115, 12.151], [8.769, 2.156, 14.548], [1.448, 0.438, 5.618], [9.932, 1.548, 12.204], [5.473, 5.596, 11.854], [7.754, 7.709, 8.552], [1.836, 2.211, 11.564], [8.077, 10.421, 8.318], [6.672, 5.021, 10.888], [2.944, 2.315, 12.755], [0.643, 8.482, 5.681], [5.111, 9.277, 6.242], [0.287, 9.986, 6.24], [4.492, 8.036, 7.125], [2.027, 2.975, 5.58], [0.948, 0.635, 8.865], [1.867, 4.512, 7.541], [10.226, 3.871, 11.241], [8.677, 10.247, 22.204], [6.725, 3.78, 15.571], [4.796, 10.24, 23.691], [0.733, 10.654, 19.191], [2.495, 10.173, 18.362], [7.225, 8.623, 18.594], [3.828, 6.826, 20.008], [2.255, 6.138, 14.801], [3.797, 6.65, 16.258], [5.34, 8.441, 19.709], [0.842, 1.485, 23.301], [2.171, 9.735, 14.57], [7.562, 1.498, 21.921], [1.783, 4.942, 18.802], [8.764, 10.402, 19.491], [6.094, 1.493, 23.315], [5.2, 4.948, 15.947], [3.434, 6.731, 22.21], [3.737, 10.128, 20.074], [1.987, 10.233, 23.729], [6.519, 6.539, 19.777], [4.796, 6.734, 23.692], [4.203, 8.562, 18.027], [1.988, 6.73, 23.729], [2.0, 0.281, 16.478], [7.241, 6.746, 23.743], [1.991, 3.232, 23.728], [3.643, 1.435, 18.263], [4.846, 4.99, 21.727], [0.844, 8.483, 23.306], [4.842, 1.488, 21.729], [0.843, 4.983, 23.305], [5.228, 8.201, 16.1], [7.327, 10.837, 17.527], [4.799, 3.242, 23.684], [1.087, 2.987, 17.107], [5.088, 1.521, 19.702], [10.51, 4.852, 17.579], [1.498, 5.943, 16.619], [2.869, 6.577, 18.118], [0.307, 0.601, 14.598], [2.943, 3.373, 18.02], [10.089, 1.497, 21.718], [6.312, 3.083, 19.543], [10.094, 8.492, 21.722], [4.846, 8.482, 21.732], [10.046, 10.246, 23.676], [6.093, 4.993, 23.317], [8.679, 6.746, 22.21], [3.786, 3.29, 20.047], [7.564, 8.494, 21.924], [7.242, 3.244, 23.737], [7.239, 10.244, 23.734], [6.421, 6.376, 16.954], [5.405, 4.801, 19.803], [6.322, 10.394, 19.667], [2.315, 1.483, 21.913], [10.048, 6.741, 23.683], [1.516, 8.219, 18.152], [8.677, 3.247, 22.206], [3.432, 10.234, 22.212], [4.406, 5.029, 18.105], [7.856, 6.656, 18.203], [9.916, 9.308, 17.781], [10.091, 4.995, 21.721], [2.32, 8.482, 21.92], [7.564, 5.0, 21.926], [2.316, 4.982, 21.915], [9.953, 6.995, 17.813], [10.05, 3.243, 23.678], [6.095, 8.49, 23.319], [3.432, 3.234, 22.207], [9.13, 4.851, 13.515], [7.477, 10.071, 18.752], [10.034, 4.825, 14.543], [6.891, 9.334, 15.682], [0.135, 6.327, 11.838], [1.541, 7.927, 14.602], [6.622, 2.822, 13.22], [6.526, 2.46, 11.903], [9.622, 4.75, 15.834], [10.648, 8.162, 17.875], [3.953, 9.368, 15.251], [6.981, 10.614, 16.219], [1.326, 1.856, 15.662], [8.549, 10.292, 13.253], [8.761, 4.953, 18.593], [3.824, 3.544, 16.303], [4.106, 5.187, 14.194], [6.596, 1.155, 15.418], [6.673, 8.424, 13.614], [9.987, 10.196, 18.863]]}, "run_times": ["melt and quench of 2 cells with the learned potential PET-MAD, 64 runs (164 atoms): 2,203 to 5,410 s each on 4 vCPUs (AMD EPYC, Intel Xeon).", "r²SCAN relaxation, 128 runs (164 atoms): 99 to 746 s each on 16 vCPUs (AMD EPYC, Intel Xeon).", "HSE06 single point, 4 runs (164 atoms): 382 to 985 s each on 16 vCPUs (AMD EPYC, Intel Xeon)."]}